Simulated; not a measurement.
{"material": "amorphous Hf₆₄Zr₂₄Mg₁₂ oxide", "nominal_atomic_percent": {"Hf": 22.22, "Mg": 4.17, "O": 65.28, "Zr": 8.33}, "how_its_cells_were_made": "The learned potential PET-MAD-S 1.6 cooled 6 melts of about 99 atoms (starting temperature 4200 to 4500 K) at 92 to 300 K/ps, with its pressure corrected to DFT's, to 45% of their starting temperature, and then to 300 K in a few ps. VASP, in r²SCAN+rVV10 without spin, then relaxed each glass's atoms and volume at 0 K. Springs kept the hot anions from pairing. So fast a quench leaves more disorder than a real glass has, and the composition may really crystallise or unmix.", "cell": "Number 1 of 6. One cell's values scatter about the glass's.", "atoms_in_the_cell": {"Hf": 22, "Mg": 4, "O": 64, "Zr": 8}, "structure": {"method": "A learned potential's quench, last relaxed in r²SCAN+rVV10 by our DFT code.", "cubic_cell_side_angstrom": 10.549, "positions_angstrom": {"Hf": [[6.45, 9.05, 9.75], [3.46, 6.66, 5.3], [5.59, 0.52, 4.79], [1.18, 1.65, 8.67], [7.02, 3.24, 3.4], [2.64, 2.86, 3.98], [1.19, 9.42, 0.01], [0.73, 4.21, 0.31], [2.13, 6.49, 2.16], [7.44, 6.38, 4.03], [0.01, 7.22, 5.11], [6.0, 7.88, 6.66], [3.95, 3.62, 1.13], [8.47, 9.45, 4.59], [5.0, 8.28, 2.68], [10.12, 4.41, 3.46], [3.99, 0.49, 0.59], [9.22, 7.61, 7.99], [7.39, 0.05, 1.72], [0.74, 10.47, 5.9], [8.82, 4.24, 8.68], [6.21, 2.07, 9.15]], "Mg": [[9.03, 1.27, 9.98], [1.3, 6.6, 8.83], [3.33, 3.95, 8.63], [0.7, 4.36, 6.59]], "O": [[7.25, 0.47, 10.15], [4.96, 8.09, 8.45], [10.32, 7.91, 9.69], [2.88, 8.12, 6.46], [5.06, 9.7, 6.37], [1.84, 3.17, 7.62], [5.7, 4.06, 2.05], [6.37, 1.35, 3.0], [7.76, 7.69, 5.63], [9.9, 8.9, 6.37], [4.71, 4.8, 10.2], [6.67, 2.49, 5.42], [0.16, 5.61, 1.89], [10.55, 5.15, 9.22], [10.35, 1.2, 7.16], [1.68, 0.96, 4.27], [6.6, 6.92, 2.3], [0.28, 6.54, 7.0], [6.39, 4.77, 4.6], [0.93, 0.17, 1.73], [7.43, 0.14, 5.74], [2.46, 8.32, 9.3], [3.04, 9.39, 1.28], [2.52, 0.41, 9.77], [0.84, 8.08, 1.61], [9.04, 10.07, 2.72], [8.12, 6.0, 8.0], [6.05, 7.08, 10.29], [8.03, 8.82, 0.61], [3.12, 7.79, 3.5], [4.25, 2.15, 4.98], [0.86, 9.0, 4.4], [3.34, 1.86, 2.13], [6.7, 9.44, 3.54], [7.94, 2.1, 8.12], [5.08, 2.15, 0.25], [3.02, 5.81, 8.28], [4.2, 10.09, 3.62], [9.4, 3.74, 6.83], [4.99, 0.04, 9.16], [5.33, 7.41, 4.6], [10.22, 2.78, 9.7], [9.71, 0.61, 4.81], [2.73, 4.46, 2.54], [2.2, 0.33, 7.2], [8.15, 4.82, 2.64], [8.93, 2.78, 4.03], [2.07, 5.85, 0.18], [2.37, 3.17, 10.27], [9.33, 5.62, 4.85], [4.02, 6.89, 1.4], [7.21, 3.73, 9.94], [5.13, 6.02, 6.59], [7.5, 8.69, 8.09], [0.37, 3.04, 2.05], [3.42, 4.54, 5.19], [10.52, 0.1, 9.61], [0.91, 3.55, 4.74], [1.49, 6.21, 4.32], [8.66, 1.64, 1.44], [4.98, 3.05, 7.86], [9.12, 7.63, 3.42], [5.53, 9.69, 1.11], [8.56, 5.96, 0.27]], "Zr": [[2.22, 9.8, 3.11], [9.37, 7.45, 1.26], [8.66, 1.96, 6.15], [6.68, 5.41, 0.71], [10.15, 1.26, 2.78], [3.99, 6.69, 9.8], [5.15, 3.91, 6.02], [3.53, 9.55, 7.9]]}}, "density": {"method": "The volume that VASP's r²SCAN+rVV10 gave after the learned potential's quench.", "known_error": "It was 4% from the measured density (root mean square) in 45 oxide glasses and dense films.", "g_per_cm3": 8.17}, "thermal_conductivity": {"method": "Calculated by the harmonic theory of Allen and Feldman, in r²SCAN+rVV10 without spin, by our plane-wave PAW DFT code. That relaxed the cell's atoms again at its volume, to 0.003 eV/Å, and found its force constants by perturbation theory, at 500 eV and Γ. They were interpolated to 4×4×4 wavevectors, with the long-ranged forces of the Born charges. A mode's diffusivity sums its couplings to the others by the heat flux, and we gave that sum's delta function a Gaussian's standard deviation of 1.2 meV, which is four spacings of the lower half of the modes. The modes have Bose–Einstein statistics, and the structure is frozen at every temperature. Anharmonicity, the long free paths of sound waves, any electrons' heat and a film's interfaces are left out.", "known_error": "It usually reads low, and it failed its check on films. For about 55 bulk oxide glasses at room temperature, it gave a median 0.8 of the measured value, and 0.65 to 1.1 for eight in ten. About a quarter of those were measured as diffusivities, which we multiplied by our own heat capacities. For 19 oxide and nitride films the median was 0.8 too, but that range was 0.5 to 1.6, and it predicted the changes between one laboratory's films no better than assuming none. In–Zn and In–Ga–Zn oxides read 0.45 to 0.75, and no oxide of Hf or Zr could be checked. Other temperatures are nearly unchecked, and the cold values can be much lower still, as Si₃N₄'s was at 100 K.", "at_300_k_w_per_m_k": 0.879, "along_x_y_and_z_at_300_k_w_per_m_k": [0.915, 0.9, 0.823], "by_temperature_w_per_m_k": {"100 K": 0.408, "150 K": 0.582, "200 K": 0.715, "250 K": 0.811, "300 K": 0.879, "400 K": 0.965, "500 K": 1.01, "600 K": 1.04}}, "dielectric_response": {"method": "Perturbation theory in r²SCAN+rVV10 by our DFT code, on a shifted 2×2×2 mesh, with the ions' part from the harmonic modes at Γ. One soft mode can dominate that part in a cell.", "known_error": "These weren't themselves checked against measurements. In 356 oxide cells both constants were a median 2% above those of a method in VASP, whose static constant erred by about 25% against measured oxides. That one was 1.6 to 1.8 times too high for five of nine films with much La or Zr, and only 0.4 to 0.6 of the four highest measured constants, those of Nb₂O₅, SrTa₂O₆, LaLuO₃ and a bismuth borate.", "electronic_dielectric_constant": 4.41, "static_dielectric_constant": 19.6, "mean_born_charges_e": {"Hf": 4.94, "Mg": 2.19, "O": -2.48, "Zr": 5.17}}, "notes_on_the_results": {"remarks": ["1 of the 6 melts showed Bragg peaks at first, and ended amorphous only when cooled again, faster."]}, "run_times": ["r²SCAN+rVV10 relaxation, perturbation theory with a field and Allen–Feldman sums in our DFT code (98 atoms): 903 s on 16 vCPUs (Intel Xeon)."]}